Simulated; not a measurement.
{"formula": "CaPdAs2", "space_group": "Cmcm", "property": "plasma frequency and Fermi velocity", "method": {"name": "r²SCAN", "program": "The DFT code and BoltzTraP2 26.3.1", "known_error": "In our tests on 28 metals, its plasma frequencies missed the measured ones by 13% in the median and were mostly too high, most of all in the magnets Fe and FeSn, at 1.7 and 2.6 times the measured."}, "notes": ["BoltzTraP2 interpolated the bands from 551 irreducible k-points. The sums over the Fermi surface are at 300 K, without spin–orbit coupling. The plasma frequency is Drude's, unscreened. All electrons are taken to have one mean free path λ, which isn't calculated. Correlations that make electrons heavier are left out."], "structure": {"cell": {"a": 3.974, "b": 11.615, "c": 7.318}, "sites": [["Ca", "4c", 0, 0.1508, 0.25], ["Pd", "4c", 0, 0.8853, 0.25], ["As", "8f", 0, 0.3976, 0.0409]], "relaxed_in": "r²SCAN", "starting_structure": "a calculated one from the Alexandria database"}, "values": {"plasma_frequency_eV": 2.77, "rms_fermi_velocity_1e5_m_per_s": 5.93, "resistivity_times_mean_free_path_1e-16_ohm_m2": 40.1, "lowest_plasma_frequency_eV": 2.54, "highest_plasma_frequency_eV": 2.99, "resistivity_times_mean_free_path_along_best_axis_1e-16_ohm_m2": 36.7, "resistivity_times_mean_free_path_along_worst_axis_1e-16_ohm_m2": 42.7}, "ground_state": {"method": "r²SCAN", "program": "dft", "energy_above_hull_meV_per_atom": 62, "magnetic_order": "none"}, "notes_on_the_results": {"notes": ["The plasma frequency is 2.99 eV along a, 2.76 along c and 2.54 along b, with a root mean square of 2.77. On their own k-mesh, these sums have 0.18 states per eV and atom at the Fermi level.", "The resistivity times λ is 36.7 × 10⁻¹⁶ Ω m² along a, 41.6 along b and 42.7 along c, with a harmonic mean of 40.1."]}, "run_times": {"this_property": ["r²SCAN single point with band energies (8 atoms, 300 k-points, bands at 88 k-points): 31 s on 4 vCPUs (Intel Xeon).", "r²SCAN single point with band energies, 4 runs (8 atoms, 300 k-points): from 9 s (bands at 551 k-points) to 14 s (bands at 228 k-points) on 16 vCPUs, summing to 46 s.", "BoltzTraP2, band interpolation and Boltzmann transport, 3 runs (8 atoms, 3 bands): from 5 s (551 irreducible k-points) to 6 s (228 irreducible k-points) on 4 vCPUs (AMD EPYC), summing to 17 s.", "Together these used 15 vCPU-minutes."]}}